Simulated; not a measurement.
{"formula": "Cs2MoBr5Cl", "space_group": "Fmm2", "property": "band gap", "method": {"name": "HSE06, without phonons or spin–orbit coupling", "program": "dft", "known_error": "In our one test on a magnet of a 4d or 5d metal HSE06's gap was about 2 eV wider than the measured one, and in 44 magnetic insulators of 3d metals it missed by 0.7 eV on average."}, "notes": ["Whether the gap is direct is judged in the zone of the magnetic cell, which is twice as large as the crystal's primitive cell and folds its bands.", "An atomic sphere holds only a third to three quarters of a 4d or 5d ion's spin.", "The remaining notes are on the crystal's structure and ground state.", "r²SCAN+U+rVV10 can choose the wrong magnetic order, or give one to a crystal that really has none.", "With a U, an order of the d orbitals can distort a crystal far more than it really does."], "caution": "The crystal's structure or ground state is in some doubt; see the notes after the results.", "structure": {"cell": {"a": 10.438, "b": 10.919, "c": 10.472}, "sites": [["Cs", "8b", 0.25, 0.25, 0], ["Mo", "4a", 0, 0, 0.2486], ["Br", "4a", 0, 0, 0.4918], ["Br", "8c", 0, 0.2378, 0.2494], ["Br", "8d", 0.2439, 0, 0.2508], ["Cl", "4a", 0, 0, 0.021]], "relaxed_in": "r²SCAN+U+rVV10 (U = 2.7 eV on Mo)", "starting_structure": "a calculated one from the Alexandria database"}, "values": {"band_gap_eV": 1.32, "gap_type": "direct", "least_direct_gap_eV": 1.32, "sizes_of_the_largest_moments_within_atomic_spheres_μB": {"Mo": 1.4}}, "ground_state": {"method": "r²SCAN+U+rVV10", "program": "dft", "energy_above_hull_meV_per_atom": 2, "band_gap_eV": 1.0, "magnetic_order": "antiferromagnetic"}, "notes_on_the_results": {"notes": ["The remaining notes are on the crystal's structure and ground state.", "The crystal's relaxation began in space group I4mm with 9 atoms in the primitive cell, and didn't keep that symmetry.", "The gap in r²SCAN+U+rVV10 may be too narrow, but a U on Mo or W can also open a gap in a crystal that is really a metal."]}, "run_times": {"this_property": ["HSE06 single point with band energies, 2 runs (18 atoms, 18 k-points, bands at 6 k-points, spin-polarised): 81 to 95 s each on 32 vCPUs (Intel Xeon).", "PBEsol+U single point, 2 runs (18 atoms, 4 k-points, spin-polarised): 13 to 24 s each on 4 vCPUs (Intel Xeon).", "PBEsol+U search for the lowest filling of the orbitals (18 atoms, 4 k-points, spin-polarised, light settings): 5.4 min on 4 vCPUs (Intel Xeon).", "Together these used 2.0 vCPU-hours."]}}